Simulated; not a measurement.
{"material": "amorphous Zr₀.₉Be₀.₁O₁.₉ on GaN", "family": "amorphous insulators on GaN and silicon carbide", "design": {"channel": "GaN", "host": "Zr", "guest": "Be", "share": 0.1, "nitrogen": 0}, "what": "one cell of amorphous Zr₀.₉Be₀.₁O₁.₉", "formula": "Be4Zr32O68", "method": "Quenched from the melt with the learned potential PET-MAD, which also gave the vibrations, and relaxed with its cell in r²SCAN (our DFT code). The gap with vibrations is from one snapshot, so its difference from the gap at rest is noisy. A gap is at Γ. It passes over one filled level for every 20 anions, and up to as many empty ones that are spread over fewer than ten atoms. The optical permittivity is from r²SCAN in VASP.", "check_against_measurements": {"summary": "Barriers for holes were compared with 18 photoemission values from three groups, mostly of simple oxides on GaN. A change of insulator within one group's values was 0.63 eV off, against 1.03 eV for predicting no change, but among the metal oxides alone it was hardly better than predicting no change. Barriers for electrons failed the same check (1.6 eV off, no better than no change), and oxynitrides, the interface's own dipole and the other properties are unchecked.", "properties": {"barrier for holes": {"bar": "missed, with an error in a change of 0.63 eV, where 0.5 was allowed and predicting no change gives 1.03", "least_change_taken_as_resolved": "0.65 eV"}}, "failed": {"barrier for electrons": "an error in a change of 1.63 eV, against a bar of 0.50 and 1.60 for predicting no change"}}, "known_limit": "Against 12 measured cases on GaN and SiC, ten of this method's conduction edges were within about 0.8 eV, as often high as low. MgO's was about 3 eV too low, and that of an oxide of Al and Ti 1.5 eV too high. So a change in the barrier for electrons between insulators was no better than predicting none.", "caveats": ["By our own rule, a cell is partly crystallised if its cations' strongest Bragg peak is over half a perfect crystal's. Glassy ones have 0.15 to 0.4 of it, and some lie between.", "The hybrid's gaps of these glasses can miss those of real films by about 2 eV either way. Silica's is 9.9 eV against a measured 8.9 (Afanas'ev and Stesmans, 2000), and MgO's barriers on GaN are 2.3 eV for holes and 0.1 for electrons, against a measured 1.2 and 2.8 (Supardan and colleagues, 2019)."], "quench_ps": 13.8, "partly_crystallised": false, "density_g_cm3": 5.19, "optical_permittivity_zz": 4.409, "gap_ev": {"r2scan": 4.08, "hse06": 5.165, "dielectric_dependent_pbe0": 5.713, "dielectric_dependent_pbe0_with_vibrations": 5.708}, "cations": {"Be": {"anions_around": 3.75, "median_bond_angstrom": 1.638}, "Zr": {"anions_around": 6.656, "median_bond_angstrom": 2.139}}, "largest_force_left_ev_angstrom": 0.043, "structure_from_learned_potential": {"lattice_angstrom": [[10.917, 0.0, 0.0], [0.0, 10.917, 0.0], [0.0, 0.0, 10.917]], "sites_fractional": [["Zr", 0.465, 0.3377, 0.5681], ["O", 0.5697, 0.2845, 0.8464], ["O", 0.579, 0.4916, 0.25], ["Zr", 0.9132, 0.1316, 0.7467], ["O", 0.8968, 0.4575, 0.9672], ["O", 0.6749, 0.0579, 0.4876], ["O", 0.3971, 0.8758, 0.0096], ["Zr", 0.5399, 0.8725, 0.1545], ["O", 0.4095, 0.7225, 0.4168], ["O", 0.4199, 0.9369, 0.2655], ["O", 0.1317, 0.7353, 0.69], ["O", 0.5698, 0.7613, 0.6874], ["O", 0.4477, 0.2663, 0.3983], ["O", 0.9698, 0.6698, 0.0968], ["Zr", 0.9542, 0.4652, 0.7657], ["Be", 0.3039, 0.342, 0.0821], ["Zr", 0.3593, 0.573, 0.297], ["O", 0.1496, 0.3677, 0.0777], ["Zr", 0.4746, 0.8024, 0.8474], ["Zr", 0.777, 0.2264, 0.4567], ["O", 0.6914, 0.8171, 0.4992], ["Zr", 0.2365, 0.6014, 0.7567], ["Zr", 0.2168, 0.2945, 0.802], ["O", 0.5702, 0.4845, 0.6749], ["O", 0.9334, 0.615, 0.4115], ["O", 0.6586, 0.5077, 0.9368], ["O", 0.4799, 0.689, 0.1729], ["Zr", 0.0832, 0.546, 0.0199], ["O", 0.5967, 0.0316, 0.0371], ["O", 0.4036, 0.6239, 0.8616], ["O", 0.1335, 0.7763, 0.4392], ["O", 0.8402, 0.1083, 0.3118], ["Zr", 0.7546, 0.3265, 0.9457], ["Zr", 0.0049, 0.9615, 0.1621], ["O", 0.0172, 0.9924, 0.7818], ["Zr", 0.4958, 0.4594, 0.8527], ["O", 0.2735, 0.1017, 0.3943], ["O", 0.4499, 0.1528, 0.607], ["Zr", 0.0193, 0.2877, 0.1801], ["Be", 0.6921, 0.3994, 0.6677], ["O", 0.1989, 0.1942, 0.6411], ["Be", 0.0541, 0.8877, 0.4902], ["Zr", 0.5277, 0.6418, 0.5365], ["Zr", 0.0388, 0.8182, 0.8394], ["Zr", 0.4491, 0.0686, 0.3955], ["O", 0.3407, 0.406, 0.7089], ["Zr", 0.7325, 0.9567, 0.909], ["O", 0.6201, 0.2681, 0.0711], ["O", 0.69, 0.5861, 0.4528], ["Zr", 0.0423, 0.4521, 0.4442], ["Zr", 0.1168, 0.128, 0.4702], ["Zr", 0.7267, 0.12, 0.1622], ["Zr", 0.2794, 0.8003, 0.5467], ["O", 0.3256, 0.8684, 0.7516], ["O", 0.0181, 0.9941, 0.3944], ["O", 0.7363, 0.6227, 0.1572], ["O", 0.8566, 0.2545, 0.0975], ["O", 0.4371, 0.4919, 0.4555], ["O", 0.6883, 0.9227, 0.2502], ["O", 0.7704, 0.9821, 0.7217], ["O", 0.0799, 0.477, 0.6236], ["O", 0.0978, 0.9024, 0.9992], ["O", 0.9758, 0.6287, 0.8647], ["O", 0.8623, 0.3956, 0.4649], ["O", 0.6506, 0.3055, 0.5682], ["O", 0.1501, 0.8509, 0.2181], ["O", 0.9159, 0.8264, 0.2752], ["Zr", 0.8071, 0.6475, 0.984], ["O", 0.8572, 0.8133, 0.8964], ["O", 0.7149, 0.3163, 0.2996], ["O", 0.9226, 0.1641, 0.5633], ["O", 0.7973, 0.3558, 0.7553], ["O", 0.9222, 0.8471, 0.5391], ["O", 0.0827, 0.1195, 0.1715], ["O", 0.6354, 0.791, 0.9668], ["O", 0.9586, 0.4615, 0.2425], ["O", 0.2072, 0.6321, 0.1527], ["O", 0.0249, 0.2737, 0.8041], ["O", 0.786, 0.1467, 0.888], ["O", 0.3845, 0.2143, 0.1106], ["O", 0.3196, 0.1387, 0.8482], ["O", 0.1435, 0.467, 0.8538], ["Zr", 0.816, 0.9346, 0.3923], ["Zr", 0.0586, 0.6952, 0.2824], ["O", 0.8304, 0.583, 0.6864], ["O", 0.173, 0.9628, 0.5754], ["O", 0.3571, 0.3628, 0.9422], ["O", 0.1834, 0.6953, 0.9243], ["Zr", 0.2409, 0.8031, 0.0683], ["O", 0.3606, 0.4249, 0.1899], ["Zr", 0.3178, 0.0453, 0.6807], ["Zr", 0.7743, 0.4924, 0.3106], ["Zr", 0.5139, 0.3136, 0.2308], ["Be", 0.5944, 0.6052, 0.1718], ["O", 0.3524, 0.647, 0.6245], ["O", 0.0774, 0.2849, 0.3699], ["O", 0.5467, 0.9795, 0.806], ["O", 0.1811, 0.5521, 0.3671], ["Zr", 0.8277, 0.6887, 0.5451], ["O", 0.571, 0.1327, 0.2647], ["O", 0.8421, 0.9929, 0.0689], ["Zr", 0.6165, 0.9459, 0.6267], ["Zr", 0.4759, 0.1678, 0.9602], ["O", 0.4266, 0.9356, 0.5435]]}, "structure_after_r2scan": {"lattice_angstrom": [[10.575, -0.067, -0.353], [-0.067, 10.985, -0.13], [-0.353, -0.13, 11.15]], "sites_fractional": [["Zr", 0.4722, 0.3259, 0.5682], ["O", 0.571, 0.2858, 0.8545], ["O", 0.5714, 0.4956, 0.2573], ["Zr", 0.9206, 0.124, 0.7421], ["O", 0.9147, 0.4457, 0.9677], ["O", 0.6627, 0.0562, 0.4818], ["O", 0.3947, 0.8697, 0.9892], ["Zr", 0.5454, 0.8644, 0.1318], ["O", 0.4145, 0.7166, 0.4188], ["O", 0.395, 0.9216, 0.2217], ["O", 0.0974, 0.7399, 0.7037], ["O", 0.5681, 0.7576, 0.6808], ["O", 0.4616, 0.2435, 0.4007], ["O", 0.9686, 0.6702, 0.0954], ["Zr", 0.9516, 0.4606, 0.7729], ["Be", 0.2988, 0.3432, 0.0785], ["Zr", 0.3578, 0.5726, 0.2937], ["O", 0.147, 0.3722, 0.074], ["Zr", 0.4722, 0.7999, 0.8387], ["Zr", 0.7732, 0.226, 0.4584], ["O", 0.697, 0.818, 0.505], ["Zr", 0.2197, 0.6134, 0.7503], ["Zr", 0.2225, 0.2989, 0.7931], ["O", 0.5696, 0.4855, 0.6772], ["O", 0.9302, 0.617, 0.4197], ["O", 0.6675, 0.5128, 0.9307], ["O", 0.4758, 0.6885, 0.1661], ["Zr", 0.0885, 0.5516, 0.0149], ["O", 0.5975, 0.0371, 0.0283], ["O", 0.4037, 0.6229, 0.8511], ["O", 0.1279, 0.7725, 0.444], ["O", 0.8301, 0.106, 0.3195], ["Zr", 0.7579, 0.3261, 0.9474], ["Zr", 0.0067, 0.963, 0.1816], ["O", 0.0338, 0.9957, 0.7912], ["Zr", 0.4943, 0.4588, 0.8459], ["O", 0.2779, 0.0872, 0.3845], ["O", 0.4656, 0.154, 0.6303], ["Zr", 0.0282, 0.3026, 0.1875], ["Be", 0.7128, 0.4291, 0.6651], ["O", 0.205, 0.1962, 0.6269], ["Be", 0.058, 0.8896, 0.4915], ["Zr", 0.5248, 0.6241, 0.5439], ["Zr", 0.0377, 0.8241, 0.8566], ["Zr", 0.4538, 0.0441, 0.3657], ["O", 0.3499, 0.3973, 0.7065], ["Zr", 0.7356, 0.9701, 0.9074], ["O", 0.6161, 0.2769, 0.0761], ["O", 0.6894, 0.5896, 0.4563], ["Zr", 0.0529, 0.4598, 0.4543], ["Zr", 0.1227, 0.1291, 0.4561], ["Zr", 0.7273, 0.13, 0.163], ["Zr", 0.2885, 0.8011, 0.5379], ["O", 0.3268, 0.8638, 0.7299], ["O", 0.0165, 0.9881, 0.3887], ["O", 0.7338, 0.6153, 0.1591], ["O", 0.8572, 0.2612, 0.1073], ["O", 0.4317, 0.4782, 0.4545], ["O", 0.6665, 0.9125, 0.2635], ["O", 0.7765, 0.9875, 0.7209], ["O", 0.0851, 0.4897, 0.6342], ["O", 0.103, 0.9103, 0.022], ["O", 0.9577, 0.6288, 0.8671], ["O", 0.8729, 0.3904, 0.4585], ["O", 0.6632, 0.3225, 0.5662], ["O", 0.1455, 0.8432, 0.2331], ["O", 0.9038, 0.8217, 0.2747], ["Zr", 0.7983, 0.6554, 0.9901], ["O", 0.8524, 0.8222, 0.8987], ["O", 0.7085, 0.3144, 0.3011], ["O", 0.9227, 0.1556, 0.5607], ["O", 0.7939, 0.3525, 0.7655], ["O", 0.9258, 0.8533, 0.5386], ["O", 0.0742, 0.1292, 0.2001], ["O", 0.6367, 0.7893, 0.974], ["O", 0.9608, 0.4712, 0.252], ["O", 0.2113, 0.6345, 0.1576], ["O", 0.031, 0.2773, 0.7896], ["O", 0.8046, 0.1478, 0.8911], ["O", 0.3726, 0.2156, 0.1081], ["O", 0.3165, 0.1385, 0.8417], ["O", 0.1512, 0.4746, 0.8548], ["Zr", 0.8121, 0.9322, 0.3951], ["Zr", 0.0475, 0.6892, 0.2811], ["O", 0.8166, 0.5493, 0.6644], ["O", 0.1759, 0.9661, 0.5662], ["O", 0.3585, 0.3617, 0.9427], ["O", 0.1839, 0.7052, 0.9329], ["Zr", 0.2519, 0.8126, 0.0916], ["O", 0.3528, 0.42, 0.1942], ["Zr", 0.3232, 0.0494, 0.6761], ["Zr", 0.7721, 0.4934, 0.3183], ["Zr", 0.5072, 0.31, 0.2387], ["Be", 0.5904, 0.6033, 0.1763], ["O", 0.333, 0.6418, 0.6162], ["O", 0.0956, 0.2979, 0.3786], ["O", 0.5555, 0.9691, 0.7998], ["O", 0.1823, 0.5568, 0.3673], ["Zr", 0.8359, 0.6912, 0.5529], ["O", 0.5614, 0.125, 0.2452], ["O", 0.8371, 0.9954, 0.082], ["Zr", 0.6162, 0.9422, 0.6204], ["Zr", 0.4701, 0.1781, 0.9659], ["O", 0.4301, 0.9406, 0.5291]]}, "run_times": ["r²SCAN and HSE06 on the channel's crystal in our DFT code (4 atoms): 11 s on 16 vCPUs (Intel Xeon).", "melt, quench and vibrations of the glass with PET-MAD, 6 runs (104 atoms): 882 to 2,017 s each on 4 vCPUs (AMD EPYC, Intel Xeon).", "r²SCAN relaxation of the glass in our DFT code, 6 runs (104 atoms): 118 to 495 s each on 16 vCPUs (AMD EPYC, Intel Xeon).", "levels of the glass in our DFT code, once with HSE06 and twice with dielectric-dependent PBE0, 6 runs (104 atoms): 211 to 685 s each on 16 vCPUs (AMD EPYC, Intel Xeon).", "melt and quench of the insulator on the channel with PET-MAD, 10 runs (284 atoms): 765 to 1,782 s each on 16 vCPUs (AMD EPYC, Intel Xeon).", "r²SCAN relaxation of the stack in our DFT code, 10 runs (374 atoms): 392 to 800 s each on 16 vCPUs (AMD EPYC, Intel Xeon)."]}